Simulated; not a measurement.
{"formula": "SrGaO(BO3)", "space_group": "Pccn", "property": "electric field gradients and quadrupole couplings", "method": {"name": "r²SCAN", "program": "dft", "known_error": "In our tests on 74 crystals, 83 quadrupole couplings of various elements lay typically 10% from the measured ones, and within 25% four times in five, though small ones can be far off."}, "notes": ["The gradients are for atoms at rest. Vzz is the tensor's principal value of largest size. A coupling is the size of eQVzz/h, for the isotope's tabulated quadrupole moment Q (Stone, IAEA, INDC(NDS)-0833, 2021). A site's number counts its element's sites in the structure's order.", "The remaining notes are on the crystal's structure and ground state.", "The gap in r²SCAN is typically 20 to 30% too narrow, by our tests."], "caution": "Some of these results are doubtful; see the notes after them.", "structure": {"cell": {"a": 8.943, "b": 15.324, "c": 5.809}, "sites": [["Sr", "8e", 0.1171, 0.1489, 0.1121], ["Ga", "8e", 0.2387, 0.5512, 0.1292], ["B", "8e", 0.019, 0.6437, 0.8671], ["O", "8e", 0.0708, 0.6177, 0.0818], ["O", "8e", 0.0969, 0.6236, 0.6676], ["O", "8e", 0.1113, 0.1893, 0.6484], ["O", "8e", 0.2259, 0.0196, 0.8812]], "relaxed_in": "r²SCAN", "starting_structure": "a measured one from the Crystallography Open Database"}, "values": {"sites": {"Sr": {"Vzz_1e21_V_per_m2": 3.75, "asymmetry": 0.83, "isotope": "87Sr", "quadrupole_coupling_size_MHz": 27.7, "highest_NQR_line_MHz": 4.34}, "Ga": {"Vzz_1e21_V_per_m2": 2.4, "asymmetry": 0.9, "Vzz_axis": "at 57° to its shortest bond (to O)", "isotope": "69Ga", "quadrupole_coupling_size_MHz": 9.94, "highest_NQR_line_MHz": 5.59}, "B": {"Vzz_1e21_V_per_m2": 2.55, "asymmetry": 0.29, "isotope": "11B", "quadrupole_coupling_size_MHz": 2.5, "highest_NQR_line_MHz": 1.27}, "O1": {"Vzz_1e21_V_per_m2": 7.57, "asymmetry": 0.06, "isotope": "17O", "quadrupole_coupling_size_MHz": 4.68, "highest_NQR_line_MHz": 1.4}, "O2": {"Vzz_1e21_V_per_m2": 7.73, "asymmetry": 0.04, "isotope": "17O", "quadrupole_coupling_size_MHz": 4.78, "highest_NQR_line_MHz": 1.43}, "O3": {"Vzz_1e21_V_per_m2": 4.88, "asymmetry": 0.92, "isotope": "17O", "quadrupole_coupling_size_MHz": 3.02, "highest_NQR_line_MHz": 0.809}, "O4": {"Vzz_1e21_V_per_m2": -6.93, "asymmetry": 0.46, "isotope": "17O", "quadrupole_coupling_size_MHz": 4.29, "highest_NQR_line_MHz": 1.24}}}, "ground_state": {"method": "r²SCAN", "program": "dft", "energy_above_hull_meV_per_atom": 0, "magnetic_order": "none"}, "notes_on_the_results": {"notes": ["By Löwdin's projections, Ga's p orbital along the axis of Vzz holds 0.41 electrons, and the two across it 0.41 each on average. These counts move charge from anions to cations, so they compare only between sites with like neighbours, and to about 0.03 electron. In our tests an imbalance of under 0.2 electron followed the gradient poorly.", "Where the asymmetry is near 1, Vzz's sign and axis say little."]}, "run_times": {"this_property": ["r²SCAN single point with electric field gradients (56 atoms, 60 k-points): 22 s on 16 vCPUs (AMD EPYC).", "r²SCAN single point (56 atoms, 60 k-points): 38 s on 16 vCPUs (AMD EPYC).", "Together these used 16 vCPU-minutes."]}}